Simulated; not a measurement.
{"material": "amorphous Zr₀.₇Ti₀.₃O₁.₄₅N₀.₃₆ on 4H-SiC", "family": "amorphous insulators on GaN and silicon carbide", "design": {"channel": "4H-SiC", "host": "Zr", "guest": "Ti", "share": 0.3, "nitrogen": 0.2}, "what": "one periodic stack of amorphous Zr₀.₇Ti₀.₃O₁.₄₅N₀.₃₆ and 4H-SiC(0001), with two interfaces", "formula": "Ti10Zr23C120H24N14O57Si120", "method": "Quenched from the melt with the learned potential PET-MAD, and partly relaxed in r²SCAN with the channel's inner planes held. The barriers use this stack's line-up, HSE06 edges for the channel, and dielectric-dependent PBE0 edges for the vibrating glass. The channel is two mirrored halves, whose backs are capped with hydrogen and face each other across a gap.", "check_against_measurements": {"summary": "Barriers for holes were compared with 18 photoemission values from three groups, mostly of simple oxides on GaN. A change of insulator within one group's values was 0.63 eV off, against 1.03 eV for predicting no change, but among the metal oxides alone it was hardly better than predicting no change. Barriers for electrons failed the same check (1.6 eV off, no better than no change), and oxynitrides, the interface's own dipole and the other properties are unchecked.", "properties": {"barrier for holes": {"bar": "missed, with an error in a change of 0.63 eV, where 0.5 was allowed and predicting no change gives 1.03", "least_change_taken_as_resolved": "0.65 eV"}}, "failed": {"barrier for electrons": "an error in a change of 1.63 eV, against a bar of 0.50 and 1.60 for predicting no change"}}, "known_limit": "Against 12 measured cases on GaN and SiC, ten of this method's conduction edges were within about 0.8 eV, as often high as low. MgO's was about 3 eV too low, and that of an oxide of Al and Ti 1.5 eV too high. So a change in the barrier for electrons between insulators was no better than predicting none.", "caveats": ["By our own rule, a cell is partly crystallised if its cations' strongest Bragg peak is over half a perfect crystal's. Glassy ones have 0.15 to 0.4 of it, and some lie between.", "The hybrid's gaps of these glasses can miss those of real films by about 2 eV either way. Silica's is 9.9 eV against a measured 8.9 (Afanas'ev and Stesmans, 2000), and MgO's barriers on GaN are 2.3 eV for holes and 0.1 for electrons, against a measured 1.2 and 2.8 (Supardan and colleagues, 2019)."], "quench_ps": 13.8, "partly_crystallised": false, "strongest_bragg_peak_of_the_cations": 0.379, "barriers_ev": {"electrons": -0.34, "holes": 1.11}, "r2scan_gap_at_one_k_point_ev": 1.717, "largest_force_left_ev_angstrom": 0.058, "structure_from_learned_potential": {"lattice_angstrom": [[9.228, 5.328, 0.0], [-9.228, 5.328, 0.0], [0.0, 0.0, 43.494]], "sites_fractional": [["Si", 0.0011, 0.5066, 0.6306], ["Si", 0.1702, 0.8356, 0.6298], ["Si", 0.0037, 0.0106, 0.6284], ["Si", 0.1706, 0.3397, 0.627], ["Si", 0.3335, 0.6679, 0.6305], ["Si", 0.3326, 0.1676, 0.6299], ["Si", 0.4997, 0.5029, 0.631], ["Si", 0.6683, 0.8377, 0.6302], ["Si", 0.5008, 0.0051, 0.6305], ["Si", 0.666, 0.3375, 0.6302], ["Si", 0.8332, 0.6693, 0.6298], ["Si", 0.8361, 0.1739, 0.6294], ["C", 0.1681, 0.6692, 0.6153], ["C", 0.3349, 0.0027, 0.6153], ["C", 0.1703, 0.1716, 0.6142], ["C", 0.3379, 0.5057, 0.6147], ["C", 0.5011, 0.8376, 0.6165], ["C", 0.4994, 0.3362, 0.6163], ["C", 0.6665, 0.6696, 0.6159], ["C", 0.8332, 0.0048, 0.6152], ["C", 0.6672, 0.1708, 0.6161], ["C", 0.8329, 0.5027, 0.6158], ["C", 0.0017, 0.838, 0.6165], ["C", 0.0012, 0.3392, 0.6151], ["Si", 0.1669, 0.6669, 0.5723], ["Si", 0.3337, 0.0002, 0.5722], ["Si", 0.1675, 0.1672, 0.5715], ["Si", 0.3347, 0.5014, 0.5718], ["Si", 0.5001, 0.834, 0.5727], ["Si", 0.4997, 0.3339, 0.5725], ["Si", 0.6662, 0.6669, 0.5724], ["Si", 0.833, 0.0007, 0.572], ["Si", 0.6665, 0.1672, 0.5724], ["Si", 0.8331, 0.5002, 0.5723], ["Si", 0.0003, 0.8338, 0.5725], ["Si", 1.0, 0.3346, 0.572], ["C", 0.1667, 0.5, 0.5578], ["C", 0.3333, 0.8333, 0.5578], ["C", 0.1667, 1.0, 0.5578], ["C", 0.3333, 0.3333, 0.5578], ["C", 0.5, 0.6667, 0.5578], ["C", 0.5, 0.1667, 0.5578], ["C", 0.6667, 0.5, 0.5578], ["C", 0.8333, 0.8333, 0.5578], ["C", 0.6667, 1.0, 0.5578], ["C", 0.8333, 0.3333, 0.5578], ["C", 0.0, 0.6667, 0.5578], ["C", 0.0, 0.1667, 0.5578], ["Si", 0.1667, 0.5, 0.5143], ["Si", 0.3333, 0.8333, 0.5143], ["Si", 0.1667, 1.0, 0.5143], ["Si", 0.3333, 0.3333, 0.5143], ["Si", 0.5, 0.6667, 0.5143], ["Si", 0.5, 0.1667, 0.5143], ["Si", 0.6667, 0.5, 0.5143], ["Si", 0.8333, 0.8333, 0.5143], ["Si", 0.6667, 1.0, 0.5143], ["Si", 0.8333, 0.3333, 0.5143], ["Si", 0.0, 0.6667, 0.5143], ["Si", 0.0, 0.1667, 0.5143], ["C", 0.1667, 0.6667, 0.4998], ["C", 0.3333, 0.0, 0.4998], ["C", 0.1667, 0.1667, 0.4998], ["C", 0.3333, 0.5, 0.4998], ["C", 0.5, 0.8333, 0.4998], ["C", 0.5, 0.3333, 0.4998], ["C", 0.6667, 0.6667, 0.4998], ["C", 0.8333, 0.0, 0.4998], ["C", 0.6667, 0.1667, 0.4998], ["C", 0.8333, 0.5, 0.4998], ["C", 0.0, 0.8333, 0.4998], ["C", 0.0, 0.3333, 0.4998], ["Si", 0.1667, 0.6667, 0.4564], ["Si", 0.3333, 0.0, 0.4564], ["Si", 0.1667, 0.1667, 0.4564], ["Si", 0.3333, 0.5, 0.4564], ["Si", 0.5, 0.8333, 0.4564], ["Si", 0.5, 0.3333, 0.4564], ["Si", 0.6667, 0.6667, 0.4564], ["Si", 0.8333, 0.0, 0.4564], ["Si", 0.6667, 0.1667, 0.4564], ["Si", 0.8333, 0.5, 0.4564], ["Si", 0.0, 0.8333, 0.4564], ["Si", 0.0, 0.3333, 0.4564], ["C", 1.0, 0.5, 0.442], ["C", 0.1667, 0.8333, 0.442], ["C", 0.0, 0.0, 0.442], ["C", 0.1667, 0.3333, 0.442], ["C", 0.3333, 0.6667, 0.442], ["C", 0.3333, 0.1667, 0.442], ["C", 0.5, 0.5, 0.442], ["C", 0.6667, 0.8333, 0.442], ["C", 0.5, 1.0, 0.442], ["C", 0.6667, 0.3333, 0.442], ["C", 0.8333, 0.6667, 0.442], ["C", 0.8333, 0.1667, 0.442], ["Si", 1.0, 0.5, 0.3985], ["Si", 0.1667, 0.8333, 0.3985], ["Si", 0.0, 0.0, 0.3985], ["Si", 0.1667, 0.3333, 0.3985], ["Si", 0.3333, 0.6667, 0.3985], ["Si", 0.3333, 0.1667, 0.3985], ["Si", 0.5, 0.5, 0.3985], ["Si", 0.6667, 0.8333, 0.3985], ["Si", 0.5, 1.0, 0.3985], ["Si", 0.6667, 0.3333, 0.3985], ["Si", 0.8333, 0.6667, 0.3985], ["Si", 0.8333, 0.1667, 0.3985], ["C", 0.1667, 0.6667, 0.384], ["C", 0.3333, 0.0, 0.384], ["C", 0.1667, 0.1667, 0.384], ["C", 0.3333, 0.5, 0.384], ["C", 0.5, 0.8333, 0.384], ["C", 0.5, 0.3333, 0.384], ["C", 0.6667, 0.6667, 0.384], ["C", 0.8333, 0.0, 0.384], ["C", 0.6667, 0.1667, 0.384], ["C", 0.8333, 0.5, 0.384], ["C", 0.0, 0.8333, 0.384], ["C", 0.0, 0.3333, 0.384], ["H", 0.1667, 0.6667, 0.3594], ["H", 0.3333, 0.0, 0.3594], ["H", 0.1667, 0.1667, 0.3594], ["H", 0.3333, 0.5, 0.3594], ["H", 0.5, 0.8333, 0.3594], ["H", 0.5, 0.3333, 0.3594], ["H", 0.6667, 0.6667, 0.3594], ["H", 0.8333, 0.0, 0.3594], ["H", 0.6667, 0.1667, 0.3594], ["H", 0.8333, 0.5, 0.3594], ["H", 0.0, 0.8333, 0.3594], ["H", 0.0, 0.3333, 0.3594], ["Si", 0.9999, 0.5044, 0.9987], ["Si", 0.1648, 0.8346, 0.0014], ["Si", 0.9928, 0.9993, 0.0001], ["Si", 0.1657, 0.3352, 0.9993], ["Si", 0.3292, 0.6673, 0.9995], ["Si", 0.325, 0.1622, 0.9979], ["Si", 0.4977, 0.5025, 0.9989], ["Si", 0.6619, 0.8303, 0.0006], ["Si", 0.5016, 0.0, 0.0005], ["Si", 0.6649, 0.3326, 0.0001], ["Si", 0.8308, 0.6675, 0.0001], ["Si", 0.8335, 0.1693, 0.0005], ["C", 0.165, 0.6678, 0.0145], ["C", 0.3339, 0.0017, 0.0139], ["C", 0.1625, 0.1664, 0.0138], ["C", 0.3321, 0.5018, 0.0139], ["C", 0.4965, 0.8313, 0.0146], ["C", 0.4948, 0.3321, 0.012], ["C", 0.6639, 0.6656, 0.0147], ["C", 0.8279, 0.9996, 0.0143], ["C", 0.6663, 0.1673, 0.0148], ["C", 0.8317, 0.5009, 0.0141], ["C", 0.9974, 0.8346, 0.0146], ["C", 1.0, 0.3365, 0.0139], ["Si", 0.1663, 0.6665, 0.0579], ["Si", 0.3336, 0.0007, 0.0577], ["Si", 0.1661, 0.1667, 0.0575], ["Si", 0.3333, 0.5005, 0.0576], ["Si", 0.4992, 0.8326, 0.058], ["Si", 0.4985, 0.333, 0.057], ["Si", 0.666, 0.6662, 0.058], ["Si", 0.8325, 0.0001, 0.0579], ["Si", 0.6667, 0.1668, 0.0581], ["Si", 0.8332, 0.5002, 0.0576], ["Si", 0.9995, 0.8335, 0.058], ["Si", 0.0002, 0.3342, 0.0576], ["C", 0.1667, 0.5, 0.0722], ["C", 0.3333, 0.8333, 0.0722], ["C", 0.1667, 1.0, 0.0722], ["C", 0.3333, 0.3333, 0.0722], ["C", 0.5, 0.6667, 0.0722], ["C", 0.5, 0.1667, 0.0722], ["C", 0.6667, 0.5, 0.0722], ["C", 0.8333, 0.8333, 0.0722], ["C", 0.6667, 1.0, 0.0722], ["C", 0.8333, 0.3333, 0.0722], ["C", 0.0, 0.6667, 0.0722], ["C", 0.0, 0.1667, 0.0722], ["Si", 0.1667, 0.5, 0.1158], ["Si", 0.3333, 0.8333, 0.1158], ["Si", 0.1667, 1.0, 0.1158], ["Si", 0.3333, 0.3333, 0.1158], ["Si", 0.5, 0.6667, 0.1158], ["Si", 0.5, 0.1667, 0.1158], ["Si", 0.6667, 0.5, 0.1158], ["Si", 0.8333, 0.8333, 0.1158], ["Si", 0.6667, 1.0, 0.1158], ["Si", 0.8333, 0.3333, 0.1158], ["Si", 0.0, 0.6667, 0.1158], ["Si", 0.0, 0.1667, 0.1158], ["C", 0.1667, 0.6667, 0.1303], ["C", 0.3333, 0.0, 0.1303], ["C", 0.1667, 0.1667, 0.1303], ["C", 0.3333, 0.5, 0.1303], ["C", 0.5, 0.8333, 0.1303], ["C", 0.5, 0.3333, 0.1303], ["C", 0.6667, 0.6667, 0.1303], ["C", 0.8333, 0.0, 0.1303], ["C", 0.6667, 0.1667, 0.1303], ["C", 0.8333, 0.5, 0.1303], ["C", 0.0, 0.8333, 0.1303], ["C", 0.0, 0.3333, 0.1303], ["Si", 0.1667, 0.6667, 0.1737], ["Si", 0.3333, 0.0, 0.1737], ["Si", 0.1667, 0.1667, 0.1737], ["Si", 0.3333, 0.5, 0.1737], ["Si", 0.5, 0.8333, 0.1737], ["Si", 0.5, 0.3333, 0.1737], ["Si", 0.6667, 0.6667, 0.1737], ["Si", 0.8333, 0.0, 0.1737], ["Si", 0.6667, 0.1667, 0.1737], ["Si", 0.8333, 0.5, 0.1737], ["Si", 0.0, 0.8333, 0.1737], ["Si", 0.0, 0.3333, 0.1737], ["C", 1.0, 0.5, 0.188], ["C", 0.1667, 0.8333, 0.188], ["C", 0.0, 0.0, 0.188], ["C", 0.1667, 0.3333, 0.188], ["C", 0.3333, 0.6667, 0.188], ["C", 0.3333, 0.1667, 0.188], ["C", 0.5, 0.5, 0.188], ["C", 0.6667, 0.8333, 0.188], ["C", 0.5, 1.0, 0.188], ["C", 0.6667, 0.3333, 0.188], ["C", 0.8333, 0.6667, 0.188], ["C", 0.8333, 0.1667, 0.188], ["Si", 1.0, 0.5, 0.2316], ["Si", 0.1667, 0.8333, 0.2316], ["Si", 0.0, 0.0, 0.2316], ["Si", 0.1667, 0.3333, 0.2316], ["Si", 0.3333, 0.6667, 0.2316], ["Si", 0.3333, 0.1667, 0.2316], ["Si", 0.5, 0.5, 0.2316], ["Si", 0.6667, 0.8333, 0.2316], ["Si", 0.5, 1.0, 0.2316], ["Si", 0.6667, 0.3333, 0.2316], ["Si", 0.8333, 0.6667, 0.2316], ["Si", 0.8333, 0.1667, 0.2316], ["C", 0.1667, 0.6667, 0.2461], ["C", 0.3333, 0.0, 0.2461], ["C", 0.1667, 0.1667, 0.2461], ["C", 0.3333, 0.5, 0.2461], ["C", 0.5, 0.8333, 0.2461], ["C", 0.5, 0.3333, 0.2461], ["C", 0.6667, 0.6667, 0.2461], ["C", 0.8333, 0.0, 0.2461], ["C", 0.6667, 0.1667, 0.2461], ["C", 0.8333, 0.5, 0.2461], ["C", 0.0, 0.8333, 0.2461], ["C", 0.0, 0.3333, 0.2461], ["H", 0.1667, 0.6667, 0.2707], ["H", 0.3333, 0.0, 0.2707], ["H", 0.1667, 0.1667, 0.2707], ["H", 0.3333, 0.5, 0.2707], ["H", 0.5, 0.8333, 0.2707], ["H", 0.5, 0.3333, 0.2707], ["H", 0.6667, 0.6667, 0.2707], ["H", 0.8333, 0.0, 0.2707], ["H", 0.6667, 0.1667, 0.2707], ["H", 0.8333, 0.5, 0.2707], ["H", 0.0, 0.8333, 0.2707], ["H", 0.0, 0.3333, 0.2707], ["O", 0.7577, 0.3973, 0.7246], ["O", 0.3238, 0.6691, 0.9609], ["O", 0.4684, 0.2573, 0.7858], ["Zr", 0.86, 0.8566, 0.6941], ["O", 0.3354, 0.944, 0.7946], ["O", 0.8235, 0.6697, 0.6675], ["O", 0.4179, 0.4807, 0.7884], ["O", 0.1607, 0.8374, 0.9636], ["O", 0.06, 0.8715, 0.713], ["O", 0.8432, 0.1897, 0.8499], ["O", 0.3119, 0.6712, 0.7862], ["Zr", 0.4964, 0.8334, 0.6993], ["O", 0.5024, 0.4169, 0.7321], ["N", 0.3389, 0.662, 0.67], ["Zr", 0.3191, 0.3066, 0.7572], ["O", 0.6297, 0.9093, 0.7703], ["Ti", 0.4176, 0.0901, 0.7656], ["Zr", 0.2014, 0.2066, 0.8737], ["O", 0.3242, 0.1485, 0.6673], ["O", 0.7749, 0.4763, 0.7855], ["O", 0.0539, 0.6024, 0.7489], ["O", 0.7547, 0.6976, 0.7241], ["Ti", 0.8023, 0.0602, 0.7539], ["O", 0.953, 0.538, 0.8968], ["Zr", 0.2908, 0.0046, 0.7], ["Zr", 0.1304, 0.6419, 0.7036], ["N", 0.8426, 0.2019, 0.7831], ["O", 0.0494, 0.4978, 0.8075], ["N", 0.9561, 0.9783, 0.8399], ["Zr", 0.3217, 0.4883, 0.9312], ["N", 0.0033, 0.5158, 0.9589], ["O", 0.3351, 0.3619, 0.9007], ["Zr", 0.964, 0.1554, 0.8157], ["O", 0.3961, 0.6019, 0.8429], ["O", 0.2937, 0.1341, 0.9603], ["Zr", 0.8924, 0.4047, 0.764], ["O", 0.8878, 0.2594, 0.726], ["N", 0.5204, 0.9707, 0.8571], ["Zr", 0.2409, 0.4781, 0.8129], ["O", 0.4977, 0.5004, 0.6694], ["Ti", 0.0515, 0.9643, 0.7487], ["O", 0.9711, 0.7233, 0.8328], ["Zr", 0.9934, 0.3827, 0.8733], ["O", 0.6527, 0.8184, 0.9625], ["Zr", 0.1485, 0.685, 0.9296], ["O", 0.0332, 0.8231, 0.7775], ["Zr", 0.3874, 0.7405, 0.8716], ["O", 0.4973, 0.1207, 0.7258], ["O", 0.8167, 0.7131, 0.8899], ["Zr", 0.5046, 0.7021, 0.7709], ["O", 0.209, 0.5585, 0.8993], ["O", 0.9192, 0.9926, 0.7794], ["Ti", 0.9153, 0.0863, 0.9288], ["O", 0.8192, 0.6715, 0.9626], ["O", 0.845, 0.1913, 0.6673], ["Zr", 0.8352, 0.3475, 0.9368], ["O", 0.6499, 0.4729, 0.9142], ["O", 0.183, 0.8341, 0.6673], ["N", 0.2532, 0.0558, 0.8565], ["O", 0.1509, 0.4707, 0.711], ["Zr", 0.6639, 0.5038, 0.7039], ["Ti", 0.5379, 0.8737, 0.9351], ["Zr", 0.6849, 0.667, 0.9306], ["O", 0.1064, 0.8356, 0.9104], ["O", 0.6731, 0.0134, 0.7166], ["O", 0.8462, 0.1804, 0.9622], ["O", 0.0013, 0.5245, 0.6678], ["O", 0.0026, 0.0321, 0.6656], ["Ti", 0.7655, 0.52, 0.8829], ["O", 0.6764, 0.8416, 0.6685], ["Ti", 0.6889, 0.099, 0.8774], ["Ti", 0.3571, 0.9711, 0.8394], ["N", 0.0546, 0.0553, 0.9041], ["O", 0.2328, 0.2993, 0.7167], ["Zr", 0.0433, 0.8748, 0.8691], ["N", 0.9792, 0.996, 0.9603], ["O", 0.4978, 0.518, 0.9604], ["O", 0.317, 0.8358, 0.7175], ["O", 0.5199, 0.9918, 0.9632], ["Ti", 0.3364, 0.5075, 0.6962], ["Zr", 0.8804, 0.8194, 0.8078], ["O", 0.1788, 0.3457, 0.6639], ["O", 0.5043, 0.0132, 0.6689], ["Zr", 0.6978, 0.2067, 0.7005], ["Zr", 0.608, 0.4665, 0.8047], ["O", 0.1797, 0.3465, 0.9617], ["O", 0.6546, 0.4592, 0.8476], ["N", 0.2549, 0.0827, 0.7473], ["O", 0.6701, 0.6824, 0.7975], ["O", 0.6626, 0.3389, 0.6683], ["N", 0.7172, 0.9981, 0.911], ["N", 0.9443, 0.0363, 0.7241], ["N", 0.4546, 0.6541, 0.725], ["Zr", 0.1387, 0.7163, 0.7991], ["Zr", 0.0302, 0.2306, 0.6986], ["O", 0.3727, 0.8377, 0.9134], ["O", 0.7453, 0.2919, 0.8904], ["O", 0.1505, 0.2824, 0.7863], ["O", 0.9803, 0.2785, 0.9108], ["O", 0.5084, 0.687, 0.9117], ["Ti", 0.1317, 0.991, 0.9398], ["N", 0.1243, 0.3225, 0.8474], ["O", 0.6751, 0.3226, 0.9628], ["N", 0.2383, 0.7734, 0.8448]]}, "structure_after_r2scan": {"lattice_angstrom": [[9.228, 5.328, 0.0], [-9.228, 5.328, 0.0], [0.0, 0.0, 43.494]], "sites_fractional": [["Si", 0.0005, 0.5042, 0.6306], ["Si", 0.1698, 0.8328, 0.6299], ["Si", 0.0028, 0.0074, 0.6288], ["Si", 0.1696, 0.3363, 0.6275], ["Si", 0.3312, 0.6643, 0.6311], ["Si", 0.332, 0.1649, 0.6301], ["Si", 0.4992, 0.4993, 0.6315], ["Si", 0.6677, 0.8344, 0.6303], ["Si", 0.5005, 0.0023, 0.6308], ["Si", 0.6655, 0.3345, 0.6305], ["Si", 0.8325, 0.6663, 0.6301], ["Si", 0.836, 0.1708, 0.6296], ["C", 0.1674, 0.6667, 0.6154], ["C", 0.3346, 0.0004, 0.6155], ["C", 0.1692, 0.1688, 0.6145], ["C", 0.3369, 0.5027, 0.6153], ["C", 0.5, 0.8343, 0.617], ["C", 0.4992, 0.3335, 0.6165], ["C", 0.6658, 0.6667, 0.6163], ["C", 0.8327, 0.0019, 0.6155], ["C", 0.6672, 0.1684, 0.6164], ["C", 0.8323, 0.5003, 0.616], ["C", 0.0013, 0.8354, 0.6168], ["C", 0.001, 0.3368, 0.6154], ["Si", 0.1669, 0.6664, 0.5723], ["Si", 0.3337, 0.9999, 0.5722], ["Si", 0.1673, 0.1668, 0.5717], ["Si", 0.3346, 0.5009, 0.5721], ["Si", 0.4997, 0.8333, 0.5728], ["Si", 0.4997, 0.3334, 0.5726], ["Si", 0.6659, 0.6662, 0.5725], ["Si", 0.8328, 0.0002, 0.5721], ["Si", 0.6665, 0.1668, 0.5725], ["Si", 0.833, 0.4999, 0.5724], ["Si", 0.0002, 0.8335, 0.5726], ["Si", 0.9999, 0.3342, 0.5721], ["C", 0.1667, 0.5, 0.5578], ["C", 0.3333, 0.8333, 0.5578], ["C", 0.1667, 1.0, 0.5578], ["C", 0.3333, 0.3333, 0.5578], ["C", 0.5, 0.6667, 0.5578], ["C", 0.5, 0.1667, 0.5578], ["C", 0.6667, 0.5, 0.5578], ["C", 0.8333, 0.8333, 0.5578], ["C", 0.6667, 1.0, 0.5578], ["C", 0.8333, 0.3333, 0.5578], ["C", 0.0, 0.6667, 0.5578], ["C", 0.0, 0.1667, 0.5578], ["Si", 0.1667, 0.5, 0.5143], ["Si", 0.3333, 0.8333, 0.5143], ["Si", 0.1667, 1.0, 0.5143], ["Si", 0.3333, 0.3333, 0.5143], ["Si", 0.5, 0.6667, 0.5143], ["Si", 0.5, 0.1667, 0.5143], ["Si", 0.6667, 0.5, 0.5143], ["Si", 0.8333, 0.8333, 0.5143], ["Si", 0.6667, 1.0, 0.5143], ["Si", 0.8333, 0.3333, 0.5143], ["Si", 0.0, 0.6667, 0.5143], ["Si", 0.0, 0.1667, 0.5143], ["C", 0.1667, 0.6667, 0.4998], ["C", 0.3333, 0.0, 0.4998], ["C", 0.1667, 0.1667, 0.4998], ["C", 0.3333, 0.5, 0.4998], ["C", 0.5, 0.8333, 0.4998], ["C", 0.5, 0.3333, 0.4998], ["C", 0.6667, 0.6667, 0.4998], ["C", 0.8333, 0.0, 0.4998], ["C", 0.6667, 0.1667, 0.4998], ["C", 0.8333, 0.5, 0.4998], ["C", 0.0, 0.8333, 0.4998], ["C", 0.0, 0.3333, 0.4998], ["Si", 0.1667, 0.6667, 0.4564], ["Si", 0.3333, 0.0, 0.4564], ["Si", 0.1667, 0.1667, 0.4564], ["Si", 0.3333, 0.5, 0.4564], ["Si", 0.5, 0.8333, 0.4564], ["Si", 0.5, 0.3333, 0.4564], ["Si", 0.6667, 0.6667, 0.4564], ["Si", 0.8333, 0.0, 0.4564], ["Si", 0.6667, 0.1667, 0.4564], ["Si", 0.8333, 0.5, 0.4564], ["Si", 0.0, 0.8333, 0.4564], ["Si", 0.0, 0.3333, 0.4564], ["C", 1.0, 0.5, 0.442], ["C", 0.1667, 0.8333, 0.442], ["C", 0.0, 0.0, 0.442], ["C", 0.1667, 0.3333, 0.442], ["C", 0.3333, 0.6667, 0.442], ["C", 0.3333, 0.1667, 0.442], ["C", 0.5, 0.5, 0.442], ["C", 0.6667, 0.8333, 0.442], ["C", 0.5, 1.0, 0.442], ["C", 0.6667, 0.3333, 0.442], ["C", 0.8333, 0.6667, 0.442], ["C", 0.8333, 0.1667, 0.442], ["Si", 1.0, 0.5, 0.3985], ["Si", 0.1667, 0.8333, 0.3985], ["Si", 0.0, 0.0, 0.3985], ["Si", 0.1667, 0.3333, 0.3985], ["Si", 0.3333, 0.6667, 0.3985], ["Si", 0.3333, 0.1667, 0.3985], ["Si", 0.5, 0.5, 0.3985], ["Si", 0.6667, 0.8333, 0.3985], ["Si", 0.5, 1.0, 0.3985], ["Si", 0.6667, 0.3333, 0.3985], ["Si", 0.8333, 0.6667, 0.3985], ["Si", 0.8333, 0.1667, 0.3985], ["C", 0.1667, 0.6667, 0.384], ["C", 0.3333, 0.0, 0.384], ["C", 0.1667, 0.1667, 0.384], ["C", 0.3333, 0.5, 0.384], ["C", 0.5, 0.8333, 0.384], ["C", 0.5, 0.3333, 0.384], ["C", 0.6667, 0.6667, 0.384], ["C", 0.8333, 0.0, 0.384], ["C", 0.6667, 0.1667, 0.384], ["C", 0.8333, 0.5, 0.384], ["C", 0.0, 0.8333, 0.384], ["C", 0.0, 0.3333, 0.384], ["H", 0.1667, 0.6667, 0.3594], ["H", 0.3333, 0.0, 0.3594], ["H", 0.1667, 0.1667, 0.3594], ["H", 0.3333, 0.5, 0.3594], ["H", 0.5, 0.8333, 0.3594], ["H", 0.5, 0.3333, 0.3594], ["H", 0.6667, 0.6667, 0.3594], ["H", 0.8333, 0.0, 0.3594], ["H", 0.6667, 0.1667, 0.3594], ["H", 0.8333, 0.5, 0.3594], ["H", 0.0, 0.8333, 0.3594], ["H", 0.0, 0.3333, 0.3594], ["Si", 0.9996, 0.501, 0.9987], ["Si", 0.1665, 0.8318, 0.0015], ["Si", 0.9954, 0.9977, 0.0003], ["Si", 0.1675, 0.3329, 0.9997], ["Si", 0.3299, 0.6641, 0.9997], ["Si", 0.3266, 0.1595, 0.9984], ["Si", 0.4996, 0.5002, 0.9991], ["Si", 0.6634, 0.8282, 0.0007], ["Si", 0.5033, 0.9976, 0.0005], ["Si", 0.6661, 0.3298, 0.0004], ["Si", 0.8318, 0.6656, 0.0004], ["Si", 0.8349, 0.1671, 0.0003], ["C", 0.1656, 0.6651, 0.0146], ["C", 0.3354, 0.9992, 0.014], ["C", 0.1643, 0.1648, 0.0141], ["C", 0.3337, 0.4996, 0.0141], ["C", 0.4976, 0.829, 0.0147], ["C", 0.4964, 0.33, 0.0122], ["C", 0.6652, 0.6639, 0.0149], ["C", 0.8295, 0.9978, 0.0143], ["C", 0.6675, 0.165, 0.0149], ["C", 0.8323, 0.4991, 0.0142], ["C", 0.9991, 0.8325, 0.0146], ["C", 0.0011, 0.3342, 0.014], ["Si", 0.1663, 0.6659, 0.0579], ["Si", 0.334, 0.0002, 0.0577], ["Si", 0.1663, 0.1664, 0.0576], ["Si", 0.3336, 0.5001, 0.0576], ["Si", 0.4993, 0.8321, 0.0579], ["Si", 0.4988, 0.3325, 0.057], ["Si", 0.666, 0.6658, 0.058], ["Si", 0.8326, 0.9997, 0.0579], ["Si", 0.667, 0.1663, 0.058], ["Si", 0.8335, 0.4999, 0.0576], ["Si", 0.9996, 0.8331, 0.0579], ["Si", 0.0003, 0.3338, 0.0575], ["C", 0.1667, 0.5, 0.0722], ["C", 0.3333, 0.8333, 0.0722], ["C", 0.1667, 1.0, 0.0722], ["C", 0.3333, 0.3333, 0.0722], ["C", 0.5, 0.6667, 0.0722], ["C", 0.5, 0.1667, 0.0722], ["C", 0.6667, 0.5, 0.0722], ["C", 0.8333, 0.8333, 0.0722], ["C", 0.6667, 1.0, 0.0722], ["C", 0.8333, 0.3333, 0.0722], ["C", 0.0, 0.6667, 0.0722], ["C", 0.0, 0.1667, 0.0722], ["Si", 0.1667, 0.5, 0.1158], ["Si", 0.3333, 0.8333, 0.1158], ["Si", 0.1667, 1.0, 0.1158], ["Si", 0.3333, 0.3333, 0.1158], ["Si", 0.5, 0.6667, 0.1158], ["Si", 0.5, 0.1667, 0.1158], ["Si", 0.6667, 0.5, 0.1158], ["Si", 0.8333, 0.8333, 0.1158], ["Si", 0.6667, 1.0, 0.1158], ["Si", 0.8333, 0.3333, 0.1158], ["Si", 0.0, 0.6667, 0.1158], ["Si", 0.0, 0.1667, 0.1158], ["C", 0.1667, 0.6667, 0.1303], ["C", 0.3333, 0.0, 0.1303], ["C", 0.1667, 0.1667, 0.1303], ["C", 0.3333, 0.5, 0.1303], ["C", 0.5, 0.8333, 0.1303], ["C", 0.5, 0.3333, 0.1303], ["C", 0.6667, 0.6667, 0.1303], ["C", 0.8333, 0.0, 0.1303], ["C", 0.6667, 0.1667, 0.1303], ["C", 0.8333, 0.5, 0.1303], ["C", 0.0, 0.8333, 0.1303], ["C", 0.0, 0.3333, 0.1303], ["Si", 0.1667, 0.6667, 0.1737], ["Si", 0.3333, 0.0, 0.1737], ["Si", 0.1667, 0.1667, 0.1737], ["Si", 0.3333, 0.5, 0.1737], ["Si", 0.5, 0.8333, 0.1737], ["Si", 0.5, 0.3333, 0.1737], ["Si", 0.6667, 0.6667, 0.1737], ["Si", 0.8333, 0.0, 0.1737], ["Si", 0.6667, 0.1667, 0.1737], ["Si", 0.8333, 0.5, 0.1737], ["Si", 0.0, 0.8333, 0.1737], ["Si", 0.0, 0.3333, 0.1737], ["C", 1.0, 0.5, 0.188], ["C", 0.1667, 0.8333, 0.188], ["C", 0.0, 0.0, 0.188], ["C", 0.1667, 0.3333, 0.188], ["C", 0.3333, 0.6667, 0.188], ["C", 0.3333, 0.1667, 0.188], ["C", 0.5, 0.5, 0.188], ["C", 0.6667, 0.8333, 0.188], ["C", 0.5, 1.0, 0.188], ["C", 0.6667, 0.3333, 0.188], ["C", 0.8333, 0.6667, 0.188], ["C", 0.8333, 0.1667, 0.188], ["Si", 1.0, 0.5, 0.2316], ["Si", 0.1667, 0.8333, 0.2316], ["Si", 0.0, 0.0, 0.2316], ["Si", 0.1667, 0.3333, 0.2316], ["Si", 0.3333, 0.6667, 0.2316], ["Si", 0.3333, 0.1667, 0.2316], ["Si", 0.5, 0.5, 0.2316], ["Si", 0.6667, 0.8333, 0.2316], ["Si", 0.5, 1.0, 0.2316], ["Si", 0.6667, 0.3333, 0.2316], ["Si", 0.8333, 0.6667, 0.2316], ["Si", 0.8333, 0.1667, 0.2316], ["C", 0.1667, 0.6667, 0.2461], ["C", 0.3333, 0.0, 0.2461], ["C", 0.1667, 0.1667, 0.2461], ["C", 0.3333, 0.5, 0.2461], ["C", 0.5, 0.8333, 0.2461], ["C", 0.5, 0.3333, 0.2461], ["C", 0.6667, 0.6667, 0.2461], ["C", 0.8333, 0.0, 0.2461], ["C", 0.6667, 0.1667, 0.2461], ["C", 0.8333, 0.5, 0.2461], ["C", 0.0, 0.8333, 0.2461], ["C", 0.0, 0.3333, 0.2461], ["H", 0.1667, 0.6667, 0.2707], ["H", 0.3333, 0.0, 0.2707], ["H", 0.1667, 0.1667, 0.2707], ["H", 0.3333, 0.5, 0.2707], ["H", 0.5, 0.8333, 0.2707], ["H", 0.5, 0.3333, 0.2707], ["H", 0.6667, 0.6667, 0.2707], ["H", 0.8333, 0.0, 0.2707], ["H", 0.6667, 0.1667, 0.2707], ["H", 0.8333, 0.5, 0.2707], ["H", 0.0, 0.8333, 0.2707], ["H", 0.0, 0.3333, 0.2707], ["O", 0.7668, 0.3946, 0.724], ["O", 0.3222, 0.6612, 0.9613], ["O", 0.4682, 0.2393, 0.7868], ["Zr", 0.8561, 0.8495, 0.6943], ["O", 0.3419, 0.931, 0.7936], ["O", 0.823, 0.6656, 0.668], ["O", 0.4239, 0.4691, 0.7895], ["O", 0.1637, 0.832, 0.9638], ["O", 0.059, 0.8599, 0.713], ["O", 0.8555, 0.1788, 0.8502], ["O", 0.3239, 0.6635, 0.7873], ["Zr", 0.4964, 0.8273, 0.6993], ["O", 0.5131, 0.4132, 0.7346], ["N", 0.3317, 0.6564, 0.671], ["Zr", 0.3234, 0.2972, 0.7574], ["O", 0.6362, 0.8957, 0.7721], ["Ti", 0.418, 0.0777, 0.7648], ["Zr", 0.2148, 0.2007, 0.8744], ["O", 0.3231, 0.1459, 0.6676], ["O", 0.7815, 0.4552, 0.7861], ["O", 0.066, 0.6001, 0.7513], ["O", 0.7525, 0.6917, 0.7245], ["Ti", 0.8055, 0.0494, 0.7547], ["O", 0.9565, 0.5305, 0.8954], ["Zr", 0.2937, 0.0007, 0.6993], ["Zr", 0.1341, 0.6394, 0.7028], ["N", 0.8533, 0.1937, 0.7836], ["O", 0.0626, 0.4928, 0.8098], ["N", 0.9784, 0.9705, 0.84], ["Zr", 0.3246, 0.4821, 0.9316], ["N", 0.0011, 0.5096, 0.9588], ["O", 0.3438, 0.3565, 0.9018], ["Zr", 0.9758, 0.1434, 0.8164], ["O", 0.3974, 0.5961, 0.8442], ["O", 0.2955, 0.1294, 0.961], ["Zr", 0.902, 0.3956, 0.763], ["O", 0.8875, 0.2471, 0.7262], ["N", 0.529, 0.9595, 0.8575], ["Zr", 0.2492, 0.4686, 0.8136], ["O", 0.4966, 0.4948, 0.6701], ["Ti", 0.0526, 0.9512, 0.7485], ["O", 0.9762, 0.7058, 0.8321], ["Zr", 0.0014, 0.375, 0.8731], ["O", 0.6539, 0.8134, 0.9626], ["Zr", 0.1501, 0.6777, 0.93], ["O", 0.0418, 0.8165, 0.7781], ["Zr", 0.3918, 0.7364, 0.8726], ["O", 0.5008, 0.1188, 0.7253], ["O", 0.8212, 0.7085, 0.8896], ["Zr", 0.5138, 0.6894, 0.7709], ["O", 0.2121, 0.5516, 0.8997], ["O", 0.9207, 0.9787, 0.78], ["Ti", 0.9256, 0.0844, 0.9287], ["O", 0.8212, 0.67, 0.9628], ["O", 0.8443, 0.1836, 0.6678], ["Zr", 0.8318, 0.3406, 0.9363], ["O", 0.6648, 0.4689, 0.9147], ["O", 0.185, 0.8294, 0.6674], ["N", 0.2761, 0.0566, 0.8573], ["O", 0.1473, 0.4641, 0.712], ["Zr", 0.665, 0.4967, 0.7038], ["Ti", 0.5444, 0.8712, 0.9352], ["Zr", 0.6894, 0.6609, 0.9302], ["O", 0.1086, 0.8282, 0.9104], ["O", 0.67, 0.0046, 0.7181], ["O", 0.8476, 0.1773, 0.9622], ["O", 0.0021, 0.521, 0.668], ["O", 0.0011, 0.026, 0.6662], ["Ti", 0.7748, 0.5212, 0.882], ["O", 0.6745, 0.8365, 0.6688], ["Ti", 0.6995, 0.0906, 0.877], ["Ti", 0.3737, 0.9705, 0.8383], ["N", 0.0683, 0.0582, 0.9054], ["O", 0.2359, 0.2973, 0.7177], ["Zr", 0.0745, 0.8634, 0.8666], ["N", 0.9849, 0.9928, 0.9605], ["O", 0.5011, 0.5143, 0.9607], ["O", 0.3196, 0.8332, 0.7181], ["O", 0.5237, 0.9877, 0.9632], ["Ti", 0.3323, 0.5005, 0.6963], ["Zr", 0.889, 0.8085, 0.8084], ["O", 0.1779, 0.3407, 0.6645], ["O", 0.5039, 0.0084, 0.6694], ["Zr", 0.7, 0.1998, 0.7004], ["Zr", 0.6149, 0.4528, 0.804], ["O", 0.1825, 0.3424, 0.9621], ["O", 0.658, 0.4515, 0.8471], ["N", 0.256, 0.073, 0.7469], ["O", 0.6792, 0.6682, 0.797], ["O", 0.6625, 0.3337, 0.6687], ["N", 0.7252, 0.9927, 0.9113], ["N", 0.9463, 0.0278, 0.7249], ["N", 0.4526, 0.6463, 0.7246], ["Zr", 0.1467, 0.7061, 0.7976], ["Zr", 0.0312, 0.2212, 0.6987], ["O", 0.3753, 0.83, 0.9142], ["O", 0.7481, 0.2776, 0.8903], ["O", 0.1588, 0.2713, 0.7871], ["O", 0.9853, 0.275, 0.9114], ["O", 0.5126, 0.6827, 0.912], ["Ti", 0.137, 0.9868, 0.9398], ["N", 0.1342, 0.3131, 0.8482], ["O", 0.6775, 0.3191, 0.9634], ["N", 0.2411, 0.7818, 0.8475]]}, "definitions": "The barrier for holes is the channel's valence edge less the insulator's, and that for electrons is the insulator's conduction edge less the channel's. By our own rule, the glass's valence edge passes over one filled level for every 20 anions, which in oxides usually puts it 0.2 to 0.7 eV under the highest, and with nitrogen can put it further. Its conduction edge passes over up to as many empty levels that are spread over fewer than ten atoms.", "run_times": ["r²SCAN and HSE06 on the channel's crystal (8 atoms): 8 s on 16 vCPUs (Intel Xeon).", "melt, quench and vibrations of the glass with PET-MAD, 6 runs (104 atoms): 1,707 to 2,319 s each on 4 vCPUs (AMD EPYC).", "r²SCAN relaxation of the glass in the DFT code, 6 runs (104 atoms): 176 to 435 s each on 16 vCPUs (AMD EPYC, Intel Xeon).", "levels of the glass in the DFT code, once with HSE06 and twice with dielectric-dependent PBE0, 6 runs (104 atoms): 239 to 404 s each on 16 vCPUs (AMD EPYC, Intel Xeon).", "melt and quench of the insulator on the channel with PET-MAD, 10 runs (272 atoms): 849 to 2,613 s each on 16 vCPUs (AMD EPYC, Intel Xeon).", "r²SCAN relaxation of the stack in the DFT code, 10 runs (368 atoms): 229 to 447 s each on 16 vCPUs (Intel Xeon)."]}